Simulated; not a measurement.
{"formula": "GdZnSn2", "space_group": "P4/nmm", "property": "surface energy and work function", "of": {"face": "(0 0 1)", "terminations": ["Gd, with Sn at 0.73 Å beneath it as cut", "2 Sn, with Gd at 2.51 Å beneath it as cut"]}, "method": {"name": "r²SCAN on a slab", "program": "dft", "known_error": "In our r²SCAN tests on four faces of Fe and Ni, work functions were 0.25 to 1.0 eV too low, and Fe's mean surface energy matched measurement; other magnets' are untested."}, "notes": ["The slab was started in the crystal's magnetic order, and no other was tried at the face.", "The surface stress is rough: in our test on one face of a metal, it went from 0.8 to 1.9 N/m with the mesh and the thickness.", "The moments are sizes, for each element's outermost atoms, however deep those lie. Each is within a sphere whose radius is about 0.4 of its atom's shortest bond, so a change in that bond at the face changes the value by that alone.", "The cut breaks 21.1 Gd–Sn (3.32 Å) bonds per nm², for the two new faces together.", "The slab's two sides differ, so its energy and stress are their means, and any pair of numbers is in the order of the terminations.", "The slab is bare and stoichiometric. A learned potential (PET-OMat, with Tb for Gd) chose its cut and starting positions, from which r²SCAN relaxed it, with its middle held. A reconstruction may have been missed, and no other thickness was tried.", "The values leave out spin–orbit coupling.", "The remaining notes are on the crystal's structure and ground state.", "r²SCAN puts grey tin, the reference for Sn, about 0.1 eV per atom too far below white tin, the metal (against the real difference in Mehl et al., arXiv:2010.07168). So a metal's formation energy can be about 0.1 eV too high for each Sn atom, as our fit to measured intermetallics also finds, with a wide scatter. That changes its energy above the hull only where elemental Sn is a competing phase.", "r²SCAN can choose the wrong magnetic order in a metal."], "structure": {"origin_choice": 2, "cell": {"a": 4.356, "c": 9.943}, "sites": [["Gd", "2c", 0.25, 0.25, 0.2481], ["Zn", "2a", 0.75, 0.25, 0], ["Sn", "2b", 0.75, 0.25, 0.5], ["Sn", "2c", 0.25, 0.25, 0.825]], "relaxed_in": "r²SCAN", "starting_structure": "a calculated one from the Open Quantum Materials Database", "slab": {"atoms": 32, "thickness_A": 19.9, "surface_cell": {"a": 6.16, "b": 6.15, "gamma": 90.0}}}, "values": {"mean_surface_energy_J_per_m2": 1.02, "work_function_eV": [2.84, 4.66], "mean_tensile_surface_stress_averaged_over_directions_N_per_m": -0.4, "outer_atoms_move_out_from_slab_middle_A": [{"Gd": -0.29}, {"Sn": -0.1}], "moment_within_spheres_of_topmost_atoms_μB": [{"Gd": 7.17}, {"Gd": 7.16}], "their_moment_within_spheres_in_the_crystal_μB": [{"Gd": 7.16}, {"Gd": 7.16}]}, "ground_state": {"method": "r²SCAN", "program": "dft", "energy_above_hull_meV_per_atom": 23, "magnetic_order": "antiferromagnetic"}, "run_times": {"this_property": ["The learned potential PET-OMat, first guess at the structure, which DFT may not use (16 atoms): 8 s on 4 vCPUs (AMD EPYC).", "The learned potential PET-OMat, screening and relaxations of candidate slabs, 4 runs (at most 96 atoms): from 31 s (1 face) to 3.3 min (12 faces) on 16 vCPUs, summing to 6.4 min.", "r²SCAN relaxation in a fixed cell, 4 runs (spin-polarised, cell with vacuum): from 57 s (32 atoms, 36 k-points, 4 steps) to 3.6 min (32 atoms, 36 k-points, 7 steps) on 16 vCPUs (AMD EPYC), summing to 9.8 min.", "r²SCAN single point, 7 runs (spin-polarised): from 25 s (16 atoms, 567 k-points) to 2.9 min (48 atoms, 42 k-points, cell with vacuum) on 16 vCPUs (AMD EPYC), summing to 11 min.", "Together these used 7.2 vCPU-hours.", "These runs were for 4 cuts of its faces together."]}}